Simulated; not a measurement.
{"formula": "Ca2Co2Rh2IrB4", "space_group": "Fmmm", "property": "magnetic ground state among collinear orders", "method": {"name": "r²SCAN", "program": "dft", "known_error": "On metals of V to Ni other than oxides and halides in our tests, it told rightly whether a magnet has a net moment or is an antiferromagnet in 82 of 96, made strong magnets' net moments 14% too large on average, and gave moments to 13 of 22 that have no magnetic order. Its competing phases and elements may have used any of our builds. Put on one zero, their energies agreed within 0.13 meV per atom in nine of ten, but about one magnetic run in fifty ended in another state."}, "notes": ["The values leave out spin–orbit coupling.", "r²SCAN puts the magnetic metals Cr, Fe and Co too low in energy beside many of their compounds, so one that has been made can seem unstable, most of all where that element is among its competing phases."], "structure": {"cell": {"a": 5.343, "b": 9.719, "c": 10.931}, "sites": [["Ca", "8i", 0, 0, 0.3561], ["Co", "8e", 0.25, 0.25, 0], ["Rh", "8f", 0.25, 0.25, 0.25], ["Ir", "4a", 0, 0, 0], ["B", "16m", 0, 0.1685, 0.1227]], "relaxed_in": "r²SCAN", "starting_structure": "a calculated one from the Open Quantum Materials Database"}, "values": {"magnetic_order": "none", "kind_of_order_is_decided_in_this_method": true, "net_moment_μB_per_formula_unit": 0.0}, "ground_state": {"method": "r²SCAN", "program": "dft", "energy_above_hull_meV_per_atom": 41}, "notes_on_the_results": {"notes": ["No lower state came from starting with parallel or opposed spins."]}}